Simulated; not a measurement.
{"series": "Permittivity and gap: perovskite SrTiO₃ with 2 M for Sr and 2 Sc for Ti in 8 formula units, with its cations in a quasi-random order, stress-free", "what_changes": "M", "about": "These values are gathered from the members' own records, and the series may have further members that aren't given here. A pair of members is compared in the methods that have both. The methods disagree on it if two put it in opposite orders, each by more than any stated margin, and it's otherwise too close to tell if one is within that margin. Signs are counted likewise. A percentage is null where the mean size is within the margin. Agreement between methods doesn't show that they're right.", "quantities": [{"quantity": "1000 over the mean static permittivity", "methods_and_checks": ["DFT in VASP at 0 K, in small ordered cells, from structures that the learned potential PET-MAD proposed. Each functional has its own relaxations. A ferroelectric cell's permittivity is that of one frozen domain. So a dopant or strain that makes it more polar can lower it here, and yet raise it at room temperature, by bringing the Curie point nearer. No such permittivity has a check against measurements. Of the checks against measurements that bear on such cells, r²SCAN+rVV10 passed 2 and missed 3, as the members' records say. It missed the check of changes with doping and alloying. A doped cell is one arrangement in one shape of cell, either of which can decide the sign of a change. Undoped SrTiO₃ is slightly ferroelectric here in r²SCAN+rVV10 and PBEsol, but not in the LDA, so a change that undoes this can raise its permittivity. The real crystal isn't polar even when cold, because of its ions' quantum motion, which is left out here."], "members": [{"member": "Bi", "note": "As the cell repeats, its added Bi and Sc atoms form endless rows of sites under 4 Å apart. By formal charges, its ions' shifts give a polarisation in µC/cm² of 29 in r²SCAN+rVV10, 31.7 in PBEsol and 29 in the LDA. Its own record lists a doubt.", "r²SCAN+rVV10": 16.2, "PBEsol": 17.7, "LDA": 16.2}, {"member": "La", "note": "As the cell repeats, its added La and Sc atoms form endless rows of sites under 4 Å apart. By formal charges, its ions' shifts give a polarisation in µC/cm² of 16.3 in r²SCAN+rVV10, 19.4 in PBEsol and 15.1 in the LDA. Its own record lists a doubt.", "r²SCAN+rVV10": 12.9, "PBEsol": 14.4, "LDA": 11.6}], "agreement": {"margin": 0.4, "all methods": {"on_each_member's_sign": {"agree": 2, "disagree": 0}, "on_each_pair's_order": {"agree": 1, "disagree": 0}}, "PBEsol against r²SCAN+rVV10": {"on_each_member's_sign": {"agree": 2, "disagree": 0}, "on_each_pair's_order": {"agree": 1, "disagree": 0}, "mean_difference": 1.5, "mean_absolute_difference_as_percent_of_the_mean_size": 10.3, "mean_absolute_difference_in_changes_between_members_as_percent_of_their_mean_size": 0.0}, "LDA against r²SCAN+rVV10": {"on_each_member's_sign": {"agree": 2, "disagree": 0}, "on_each_pair's_order": {"agree": 1, "disagree": 0}, "mean_difference": -0.65, "mean_absolute_difference_as_percent_of_the_mean_size": 4.5, "mean_absolute_difference_in_changes_between_members_as_percent_of_their_mean_size": 39.4}}}, {"quantity": "the permittivity between fields of ±1 MV/cm along the most polarisable axis", "methods_and_checks": ["DFT in VASP at 0 K, in small ordered cells, from structures that the learned potential PET-MAD proposed. Each functional has its own relaxations. Of the checks against measurements that bear on such cells, r²SCAN+rVV10 passed none and missed 1, as the members' records say. A doped cell is one arrangement in one shape of cell, either of which can decide the sign of a change."], "members": [{"member": "Bi", "note": "As the cell repeats, its added Bi and Sc atoms form endless rows of sites under 4 Å apart. The field switches it in every functional. Its own record lists a doubt.", "r²SCAN+rVV10": 226.0, "PBEsol": 299.0, "LDA": 260.0}, {"member": "La", "note": "As the cell repeats, its added La and Sc atoms form endless rows of sites under 4 Å apart. The field switches it in r²SCAN+rVV10. Its own record lists a doubt.", "r²SCAN+rVV10": 251.0, "PBEsol": 214.0, "LDA": 178.0}], "agreement": {"margin": 6.8, "all methods": {"on_each_member's_sign": {"agree": 2, "disagree": 0}, "on_each_pair's_order": {"agree": 0, "disagree": 1}}, "PBEsol against r²SCAN+rVV10": {"on_each_member's_sign": {"agree": 2, "disagree": 0}, "on_each_pair's_order": {"agree": 0, "disagree": 1}, "mean_difference": 18.0, "mean_absolute_difference_as_percent_of_the_mean_size": 23.1, "mean_absolute_difference_in_changes_between_members_as_percent_of_their_mean_size": 440.0}, "LDA against r²SCAN+rVV10": {"on_each_member's_sign": {"agree": 2, "disagree": 0}, "on_each_pair's_order": {"agree": 0, "disagree": 1}, "mean_difference": -19.5, "mean_absolute_difference_as_percent_of_the_mean_size": 22.4, "mean_absolute_difference_in_changes_between_members_as_percent_of_their_mean_size": 428.0}}}, {"quantity": "the gap, in eV", "methods_and_checks": ["DFT in VASP at 0 K, in small ordered cells, from structures that the learned potential PET-MAD proposed. Each functional has its own relaxations, but for the hybrids and any G₀W₀, which are on the r²SCAN+rVV10 structures. Of the checks against measurements that bear on such cells, HSE06 passed 1 and missed none, as the members' records say. A doped cell is one arrangement in one shape of cell, either of which can decide the sign of a change."], "members": [{"member": "Bi", "note": "As the cell repeats, its added Bi and Sc atoms form endless rows of sites under 4 Å apart. Its own record lists a doubt.", "r²SCAN+rVV10": 2.78, "PBEsol": 2.44, "LDA": 2.3, "HSE06": 3.92, "dielectric-dependent hybrid": 3.97}, {"member": "La", "note": "As the cell repeats, its added La and Sc atoms form endless rows of sites under 4 Å apart. Its own record lists a doubt.", "r²SCAN+rVV10": 2.65, "PBEsol": 2.33, "LDA": 2.12, "HSE06": 3.81, "dielectric-dependent hybrid": 3.87}], "agreement": {"margin": 0.02, "all methods": {"on_each_member's_sign": {"agree": 2, "disagree": 0}, "on_each_pair's_order": {"agree": 1, "disagree": 0}}, "PBEsol against r²SCAN+rVV10": {"on_each_member's_sign": {"agree": 2, "disagree": 0}, "on_each_pair's_order": {"agree": 1, "disagree": 0}, "mean_difference": -0.33, "mean_absolute_difference_as_percent_of_the_mean_size": 12.2, "mean_absolute_difference_in_changes_between_members_as_percent_of_their_mean_size": 15.4}, "LDA against r²SCAN+rVV10": {"on_each_member's_sign": {"agree": 2, "disagree": 0}, "on_each_pair's_order": {"agree": 1, "disagree": 0}, "mean_difference": -0.505, "mean_absolute_difference_as_percent_of_the_mean_size": 18.6, "mean_absolute_difference_in_changes_between_members_as_percent_of_their_mean_size": 38.5}, "HSE06 against r²SCAN+rVV10": {"on_each_member's_sign": {"agree": 2, "disagree": 0}, "on_each_pair's_order": {"agree": 1, "disagree": 0}, "mean_difference": 1.15, "mean_absolute_difference_as_percent_of_the_mean_size": 42.4, "mean_absolute_difference_in_changes_between_members_as_percent_of_their_mean_size": 15.4}, "dielectric-dependent hybrid against r²SCAN+rVV10": {"on_each_member's_sign": {"agree": 2, "disagree": 0}, "on_each_pair's_order": {"agree": 1, "disagree": 0}, "mean_difference": 1.21, "mean_absolute_difference_as_percent_of_the_mean_size": 44.4, "mean_absolute_difference_in_changes_between_members_as_percent_of_their_mean_size": 23.1}}}]}